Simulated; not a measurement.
{"formula": "K2NaBiCl6", "space_group": "P2_1/c", "property": "electric field gradients and quadrupole couplings", "method": {"name": "r²SCAN+rVV10", "program": "dft", "known_error": "In our tests on 74 crystals, 83 quadrupole couplings of various elements lay typically 10% from the measured ones, and within 25% four times in five, though small ones can be far off."}, "notes": ["The gradients are for atoms at rest. Vzz is the tensor's principal value of largest size. A coupling is the size of eQVzz/h, for the isotope's tabulated quadrupole moment Q (Stone, IAEA, INDC(NDS)-0833, 2021, and for Bi arXiv:2503.19488). A site's number counts its element's sites in the structure's order. The gradients are calculated with harder PAW data than usual, which can change the gradients at elements other than Bi by about a tenth.", "Spin–orbit coupling is left out, which can move the gradients at and beside Bi. In our tests it moved some heavy elements' by next to nothing, and Bi's in Bi₂Se₃ by over half.", "The remaining notes are on the crystal's structure and ground state.", "Without spin–orbit coupling, the gap in r²SCAN+rVV10 of a compound of Pb, Bi or Po can be far wider than the real one, as it is in PbTe and Bi₂Te₃.", "With spin–orbit coupling a gap in r²SCAN+rVV10 is usually too narrow, so it needn't be nearer the real one than the gap without."], "caution": "Some of these results are doubtful; see the notes after them.", "structure": {"cell": {"a": 7.114, "b": 7.646, "c": 12.453, "beta": 123.91}, "sites": [["K", "4e", 0.2176, 0.0838, 0.7482], ["Na", "2a", 0, 0, 0], ["Bi", "2d", 0.5, 0, 0.5], ["Cl", "4e", 0.1337, 0.1897, 0.4452], ["Cl", "4e", 0.2608, 0.6983, 0.4437], ["Cl", "4e", 0.3638, 0.0319, 0.2501]], "relaxed_in": "r²SCAN+rVV10", "starting_structure": "a calculated one from the Open Quantum Materials Database"}, "values": {"sites": {"K": {"Vzz_1e21_V_per_m2": -0.79, "asymmetry": 0.54, "isotope": "39K", "quadrupole_coupling_size_MHz": 1.15, "highest_NQR_line_MHz": 0.601}, "Na": {"Vzz_1e21_V_per_m2": 0.189, "asymmetry": 0.83, "isotope": "23Na", "quadrupole_coupling_size_MHz": 0.475, "highest_NQR_line_MHz": 0.264}, "Bi": {"Vzz_1e21_V_per_m2": -2.5, "asymmetry": 0.62, "Vzz_axis": "at 34° to its shortest bond (to Cl)", "isotope": "209Bi", "quadrupole_coupling_size_MHz": 25.5, "highest_NQR_line_MHz": 4.12}, "Cl1": {"Vzz_1e21_V_per_m2": 8.83, "asymmetry": 0.06, "isotope": "35Cl", "quadrupole_coupling_size_MHz": 17.5, "highest_NQR_line_MHz": 8.73}, "Cl2": {"Vzz_1e21_V_per_m2": 9.35, "asymmetry": 0.11, "isotope": "35Cl", "quadrupole_coupling_size_MHz": 18.5, "highest_NQR_line_MHz": 9.26}, "Cl3": {"Vzz_1e21_V_per_m2": 8.99, "asymmetry": 0.18, "isotope": "35Cl", "quadrupole_coupling_size_MHz": 17.8, "highest_NQR_line_MHz": 8.93}}}, "ground_state": {"method": "r²SCAN+rVV10", "program": "dft", "energy_above_hull_meV_per_atom": 18, "magnetic_order": "none"}, "notes_on_the_results": {"notes": ["By Löwdin's projections, Bi's p orbital along the axis of Vzz holds 0.61 electrons, and the two across it 0.60 each on average. These counts move charge from anions to cations, so they compare only between sites with like neighbours, and to about 0.03 electron. In our tests an imbalance of under 0.2 electron followed the gradient poorly.", "Where the asymmetry is near 1, Vzz's sign and axis say little."]}, "run_times": {"this_property": ["r²SCAN+rVV10 single point with electric field gradients (20 atoms, 72 k-points, 800 eV cutoff): 32 s on 16 vCPUs (Intel Xeon).", "r²SCAN+rVV10 single point (20 atoms, 72 k-points): 22 s on 16 vCPUs (Intel Xeon).", "Together these used 14 vCPU-minutes."]}}